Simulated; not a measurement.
{"formula": "Ni3CoSe2S2", "space_group": "Cmm2", "property": "plasma frequency and Fermi velocity", "method": {"name": "r²SCAN", "program": "The DFT code and BoltzTraP2 26.3.1", "known_error": "In our tests on 28 metals, its plasma frequencies missed the measured ones by 13% in the median and were mostly too high, most of all in the magnets Fe and FeSn, at 1.7 and 2.6 times the measured."}, "notes": ["BoltzTraP2 interpolated the bands from 596 irreducible k-points. The sums over the Fermi surface are at 300 K, without spin–orbit coupling. The plasma frequency is Drude's, unscreened. All electrons are taken to have one mean free path λ, which isn't calculated. Correlations that make electrons heavier are left out.", "These are the figures of the magnetic order that is given, and can change much with that order.", "The remaining notes are on the crystal's structure and ground state.", "Without a U, r²SCAN can turn an insulating sulfide or selenide with moments into a metal, as r²SCAN did GaV₄S₈ in our tests, though most such metals had no gap in HSE06 either.", "r²SCAN can give a metal moments that are too large, or that the real one lacks, and can choose the wrong order."], "values": {"plasma_frequency_eV": 2.89, "rms_fermi_velocity_1e5_m_per_s": 3.06, "resistivity_times_mean_free_path_1e-16_ohm_m2": 19.3, "lowest_plasma_frequency_eV": 2.79, "highest_plasma_frequency_eV": 3.04, "resistivity_times_mean_free_path_along_best_axis_1e-16_ohm_m2": 17.3, "resistivity_times_mean_free_path_along_worst_axis_1e-16_ohm_m2": 20.5, "spin_polarisation_of_current_percent": 42}, "structure": {"cell": {"a": 7.265, "b": 7.434, "c": 5.187}, "sites": [["Ni", "2a", 0, 0, 0], ["Ni", "4c", 0.25, 0.25, 0.4758], ["Co", "2a", 0, 0, 0.4922], ["Se", "4d", 0.2632, 0, 0.746], ["S", "4e", 0, 0.2379, 0.2459]], "relaxed_in": "r²SCAN", "starting_structure": "a calculated one from the Open Quantum Materials Database"}, "ground_state": {"method": "r²SCAN", "program": "dft", "energy_above_hull_meV_per_atom": 67, "magnetic_order": "ferromagnetic"}, "notes_on_the_results": {"notes": ["The plasma frequency is 3.04 eV along a, 2.83 along b and 2.79 along c, with a root mean square of 2.89.", "The resistivity times λ is 17.3 × 10⁻¹⁶ Ω m² along a, 20.3 along b and 20.5 along c, with a harmonic mean of 19.3.", "The mean plasma frequency is 2.43 eV for the majority spin and 1.56 eV for the minority spin, which add in squares. In these sums the two spins have 0.46 and 0.14 states per eV and atom, with root-mean-square velocities of 2.93 and 3.46 × 10⁵ m/s. With one relaxation time, the current's spin polarisation is 42%, in favour of the majority spin."]}, "run_times": {"this_property": ["r²SCAN single point with band energies, 5 runs (8 atoms, 800 k-points, spin-polarised): from 29 s (bands at 111 k-points) to 54 s (bands at 320 k-points) on 16 vCPUs (AMD EPYC), summing to 3.4 min.", "BoltzTraP2, band interpolation and Boltzmann transport, 3 runs (8 atoms, 11 bands): from 6 s (111 irreducible k-points) to 7 s (596 irreducible k-points) on 4 vCPUs (AMD EPYC), summing to 20 s.", "Together these used 56 vCPU-minutes."]}}